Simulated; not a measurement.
{"formula": "Mg2Si", "space_group": "Fm-3m", "property": "the electronic permittivity and Born charges in a chosen functional, on the same structure", "method": {"name": "the electrons' response, starting from the crystal as relaxed in r²SCAN", "program": "our DFT code", "settings": {"functional": "pbesol"}, "run_in": "PBEsol", "as_run": ["Our DFT code calculated the response to a field by perturbation theory in PBEsol, on the structure from r²SCAN."], "by_quantity": ["birefringence: PBEsol, on the structure from r²SCAN, of the electrons alone, at long wavelengths; in size", "electronic permittivity: PBEsol, on the structure from r²SCAN", "refractive index: PBEsol, on the structure from r²SCAN, of the electrons alone, at long wavelengths"], "in_general": "Perturbation theory in the chosen functional, with no U, gives the electrons' response to a uniform field, with local fields and exchange and correlation. The structure and magnetic order stay the ground state's, so a difference between functionals is the electrons' alone. Against about 20 crystals' measurements, the mean permittivity in PBEsol was typically 10% high, in r²SCAN 4% high and in HSE06 2% off, more at narrow gaps. Our DFT code, or in a repeat VASP, gives the permittivity and the Born charges, and our own scripts impose the crystal's symmetry and the charges' sum rule, and take square roots for the indices."}, "notes": ["Our DFT code calculated the response to a field by perturbation theory in PBEsol, on the structure from r²SCAN."], "structure": {"cell": {"a": 6.338}, "sites": [["Mg", "8c", 0.25, 0.25, 0.25], ["Si", "4a", 0, 0, 0]], "relaxed_in": "r²SCAN", "starting_structure": "a measured one from the Crystallography Open Database"}, "values": {"electronic_permittivity_in_PBEsol": 15.59, "refractive_index_in_PBEsol": 3.949, "birefringence_in_PBEsol": 0}, "notes_on_the_results": {"notes": ["Electronic permittivity ε∞, with the ions held: 15.59. Well below the gap and above the vibrations, the mean gives a refractive index of 3.949.", "Born charges in e, as means over directions: Mg +1.84, Si −3.68."]}, "run_times": {"this_calculation": ["Our DFT code, PBEsol single point (3 atoms, 6×6×6 k-mesh): 6 s on 4 vCPUs (Intel Xeon).", "Our DFT code, PBEsol DFPT permittivity and Born charges with their ground state (3 atoms, 6×6×6 k-mesh, 8×8×8 k-mesh for the field's response in a reduced basis): 7 s on 4 vCPUs (Intel Xeon).", "Together these used 52 vCPU-seconds."]}}